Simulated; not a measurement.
{"material": "amorphous Mo₅₉Ta₄₁", "nominal_atomic_percent": {"Mo": 59.0, "Ta": 41.0}, "how_its_cells_were_made": "The learned potential PET-MAD-S 1.6 cooled 6 melts of about 100 atoms (starting temperature 2500 to 2800 K) at 22 to 180 K/ps, with its pressure corrected to DFT's, to 45% of their starting temperature, and then to 300 K in a few ps. VASP, in r²SCAN at one k-point, without spin, then relaxed each glass's atoms and volume at 0 K. So fast a quench leaves more disorder than a real glass has, and the composition may really crystallise or unmix.", "cell": "Number 3 of 5. One cell's values scatter about the glass's.", "atoms_in_the_cell": {"Mo": 58, "Ta": 40}, "structure": {"method": "A learned potential's quench, relaxed in r²SCAN by VASP.", "cubic_cell_side_angstrom": 11.877, "positions_angstrom": {"Mo": [[9.36, 5.83, 5.2], [2.49, 2.44, 9.03], [5.72, 9.38, 4.51], [7.93, 10.62, 6.22], [9.18, 3.24, 7.37], [7.76, 11.53, 3.15], [10.85, 5.34, 2.72], [8.29, 3.07, 10.11], [4.16, 1.89, 4.63], [11.11, 6.92, 0.25], [9.34, 0.75, 9.25], [10.71, 1.34, 11.48], [8.83, 1.54, 4.61], [3.72, 3.64, 6.94], [0.76, 9.91, 9.21], [2.35, 0.18, 3.81], [3.71, 3.98, 2.26], [4.57, 7.6, 10.06], [6.6, 3.15, 6.01], [4.64, 9.02, 1.3], [6.19, 0.36, 5.24], [10.78, 5.5, 7.49], [10.55, 10.74, 10.57], [5.54, 10.54, 8.65], [3.85, 10.76, 5.87], [0.92, 3.58, 2.64], [3.42, 1.57, 1.66], [6.67, 0.78, 10.13], [10.53, 8.05, 9.71], [4.12, 0.64, 10.63], [0.51, 5.17, 9.79], [3.13, 9.09, 3.54], [8.01, 2.27, 0.75], [0.29, 9.58, 0.15], [6.78, 6.34, 5.24], [6.56, 7.19, 0.29], [7.61, 0.94, 7.45], [2.18, 3.68, 4.84], [0.29, 7.61, 2.69], [10.12, 10.9, 4.7], [5.84, 0.1, 0.83], [3.19, 9.84, 10.57], [6.14, 9.85, 11.03], [10.65, 3.56, 4.97], [9.04, 7.8, 7.33], [1.63, 8.18, 5.27], [0.71, 1.13, 1.55], [0.18, 0.57, 8.52], [1.44, 5.57, 0.65], [8.74, 4.91, 0.69], [11.24, 2.95, 9.47], [4.8, 11.37, 3.1], [10.52, 1.05, 6.64], [8.17, 10.18, 9.17], [10.05, 2.66, 2.38], [8.85, 8.43, 11.66], [5.08, 4.46, 4.54], [2.58, 6.15, 3.19]], "Ta": [[9.49, 5.56, 9.96], [1.71, 7.44, 10.2], [2.12, 5.74, 7.48], [3.23, 8.59, 7.79], [11.88, 1.27, 4.32], [0.57, 10.26, 3.14], [2.72, 10.99, 1.19], [8.18, 8.64, 4.58], [8.36, 11.33, 0.04], [11.09, 3.94, 0.19], [10.2, 0.11, 2.09], [1.38, 0.34, 10.86], [6.16, 8.4, 7.01], [8.6, 6.81, 2.55], [9.97, 9.28, 2.16], [0.31, 7.82, 7.57], [1.97, 3.11, 11.67], [2.22, 8.2, 1.02], [0.5, 3.35, 7.13], [5.1, 5.86, 7.75], [10.3, 10.17, 7.54], [2.79, 11.38, 8.4], [3.41, 4.89, 9.85], [5.84, 3.18, 8.76], [6.33, 4.67, 1.59], [7.31, 7.7, 9.47], [6.38, 5.21, 10.44], [7.77, 5.38, 7.71], [2.1, 1.27, 6.39], [4.09, 5.96, 0.42], [0.5, 5.71, 5.13], [3.87, 6.83, 5.44], [10.81, 8.22, 4.97], [8.04, 4.15, 3.69], [6.17, 2.14, 2.82], [5.48, 7.01, 3.0], [5.1, 2.91, 11.66], [4.81, 1.08, 7.49], [7.12, 9.35, 1.86], [0.9, 10.55, 6.18]]}}, "density": {"method": "The volume that VASP's r²SCAN gave after the learned potential's quench.", "known_error": "Against 31 measured amorphous metals it was 3% high on average, and its root-mean-square error in a change was 9%.", "g_per_cm3": 12.7}, "resistivity": {"method": "Calculated by the Kubo–Greenwood formula, in r²SCAN without spin, by our plane-wave PAW DFT code, at 500 eV on a shifted 3×3×3 mesh. The formula's delta function is broadened to a half-width of 0.1 eV at 1/e of its height. The conductivity is averaged over the axes. The structure is VASP's relaxed one, with no thermal motion, so the temperature enters only by the Fermi function. Spin–orbit coupling, localisation beyond the cell, and a real sample's impurities, voids and surfaces are left out.", "known_error": "It narrowly missed our bar on 93 measured amorphous metals with under 40% of Mn, Fe and Co. It was about 10% low on average, and the root-mean-square error of the logarithm was 26% (32% among films), against 53% for one constant. By a split made afterwards, the 71 that are based on transition metals give 21% against 28%, with 83% of clearly different pairs in the right order, where our bar is 85%. All ten that measure over 300 µΩ cm came out at 0.4 to 0.7 of that. Only one of the 93 held nitrogen, and none was a boride or phosphide of an early transition metal.", "at_300_k_microohm_cm": 115.0, "at_other_broadenings_microohm_cm": {"0.05 eV": 123.0, "0.2 eV": 115.0, "0.4 eV": 112.0}, "notes_on_the_results": {"cautions": ["Among the checked alloys that were calculated at 100 to 200 µΩ cm, one constant did as well as this method (22%), so a small difference from another such alloy may not be real."]}}, "density_of_states": {"method": "Our sums over the same levels, in r²SCAN without spin, by our plane-wave PAW DFT code, each broadened by exp(−x²/s²) with s = 0.15 eV, and counting both spins.", "known_error": "It wasn't checked against measurements. A measured Sommerfeld coefficient is larger than the bare one, by the electrons' coupling to vibrations and spins.", "at_the_fermi_level_per_ev_and_atom": 0.83}, "run_times": ["r²SCAN ground state and Kubo–Greenwood sums in our DFT code (98 atoms): 406 s on 16 vCPUs (AMD EPYC)."]}